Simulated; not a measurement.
{"formula": "BaZnBe2(BO3)2F2", "space_group": "P-3", "property": "electric field gradients and quadrupole couplings", "method": {"name": "r²SCAN", "program": "dft", "known_error": "In our tests on 74 crystals, 83 quadrupole couplings of various elements lay typically 10% from the measured ones, and within 25% four times in five, though small ones can be far off."}, "notes": ["The gradients are for atoms at rest. Vzz is the tensor's principal value of largest size. A coupling is the size of eQVzz/h, for the isotope's tabulated quadrupole moment Q (Stone, IAEA, INDC(NDS)-0833, 2021).", "The remaining notes are on the crystal's structure and ground state.", "The gap in r²SCAN is typically 20 to 30% too narrow, by our tests."], "caution": "Some of these results are doubtful; see the notes after them.", "structure": {"cell": {"a": 4.598, "c": 7.686}, "sites": [["Ba", "1a", 0, 0, 0], ["Zn", "1b", 0, 0, 0.5], ["Be", "2d", "1/3", "2/3", 0.2758], ["B", "2d", "1/3", "2/3", 0.6715], ["O", "6g", 0.0263, 0.375, 0.6719], ["F", "2d", "1/3", "2/3", 0.0652]], "relaxed_in": "r²SCAN", "starting_structure": "a calculated one from the Open Quantum Materials Database"}, "values": {"sites": {"Ba": {"Vzz_1e21_V_per_m2": 7.94, "asymmetry": 0.0, "isotope": "137Ba", "quadrupole_coupling_size_MHz": 45.3, "highest_NQR_line_MHz": 22.7}, "Zn": {"Vzz_1e21_V_per_m2": -2.42, "asymmetry": 0.0, "isotope": "67Zn", "quadrupole_coupling_size_MHz": 7.14, "highest_NQR_line_MHz": 2.14}, "Be": {"Vzz_1e21_V_per_m2": 0.33, "asymmetry": 0.0, "isotope": "9Be", "quadrupole_coupling_size_MHz": 0.418, "highest_NQR_line_MHz": 0.209}, "B": {"Vzz_1e21_V_per_m2": 2.68, "asymmetry": 0.0, "Vzz_axis": "along c", "isotope": "11B", "quadrupole_coupling_size_MHz": 2.63, "highest_NQR_line_MHz": 1.32}, "O": {"Vzz_1e21_V_per_m2": -5.8, "asymmetry": 0.99, "isotope": "17O", "quadrupole_coupling_size_MHz": 3.59, "highest_NQR_line_MHz": 0.95}, "F": {"Vzz_1e21_V_per_m2": 4.7, "asymmetry": 0.0}}}, "ground_state": {"method": "r²SCAN", "program": "dft", "energy_above_hull_meV_per_atom": 0, "magnetic_order": "none"}, "notes_on_the_results": {"notes": ["By Löwdin's projections, B's p orbital along the axis of Vzz holds 0.52 electrons, and the two across it 0.63 each on average. These counts move charge from anions to cations, so they compare only between sites with like neighbours, and to about 0.03 electron. In our tests an imbalance of under 0.2 electron followed the gradient poorly.", "Where the asymmetry is near 1, Vzz's sign and axis say little."]}, "run_times": {"this_property": ["r²SCAN single point with electric field gradients (14 atoms, 320 k-points): 11 s on 4 vCPUs (AMD EPYC).", "r²SCAN single point (14 atoms, 320 k-points): 13 s on 4 vCPUs (AMD EPYC).", "Together these used 96 vCPU-seconds."]}}